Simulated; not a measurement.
{"formula": "Bi12SiO20", "space_group": "I23", "property": "relaxed structure and ground state", "method": {"name": "r²SCAN", "program": "dft", "spin_orbit_shift_from": {"band gap": "r²SCAN+SOC", "formation energy": "r²SCAN+SOC"}, "in_general": "The crystal is relaxed with density functional theory in a plane-wave PAW code, using r²SCAN, a meta-GGA functional, with spin. DFT starts from a learned potential's guess (PET-MAD or PET-OMat) where that lies near the starting structure, and from the starting structure too where the guess goes far. A few collinear magnetic orders are tried wherever a moment survives, and the relaxation keeps the starting symmetry unless such an order lowers it. All this is at 0 K, for perfectly ordered crystals, without zero-point energy, spin–orbit coupling, a Hubbard U or long-range dispersion forces.", "caveats": ["The edges weren't searched for, so the gap with spin–orbit coupling may be narrower."]}, "values": {"volume_Å3_per_atom": 15.83, "density_g_per_cm3": 9.08, "formation_energy_eV_per_atom": -1.469, "cohesive_energy_eV_per_atom": 4.16, "band_gap_eV": 2.91, "least_direct_gap_eV": 3.22, "formation_energy_with_spin_orbit_eV_per_atom": -1.313, "band_gap_with_spin_orbit_eV": 2.57, "magnetic_order": "none"}, "structure": {"cell": {"a": 10.147}, "sites": [["Bi", "24f", 0.0162, 0.1759, 0.3178], ["Si", "2a", 0, 0, 0], ["O", "8c", 0.1972, 0.1972, 0.1972], ["O", "8c", 0.4061, 0.4061, 0.4061], ["O", "24f", 0.0136, 0.3667, 0.7503]], "relaxed_in": "r²SCAN", "starting_structure": "a measured one from the Crystallography Open Database", "before_relaxation": {"space_group": "I23", "cell": {"a": 10.104}, "sites": [["Bi", "24f", 0.0159, 0.1757, 0.3173], ["Si", "2a", 0, 0, 0], ["O", "8c", 0.1965, 0.1965, 0.1965], ["O", "8c", 0.406, 0.406, 0.406], ["O", "24f", 0.0147, 0.3655, 0.7528]]}}, "measured": ["Measured at an unlisted temperature: a = 10.104 Å (Appl. Phys. A 74, S1016, 2002; COD 1533225). The relaxed volume is 1.3% larger. In the measured cell, the relaxed fractional coordinates put every atom within 0.03 Å of its measured place."], "notes_on_the_results": {"notes": ["Relaxed Bi₁₂SiO₂₀: space group I23, 33 atoms in the primitive cell, 15.83 Å³ per atom, 9.08 g/cm³", "Neighbours: Bi has 5 O (3 at 2.08 to 2.22 and 2 at 2.61 to 2.66 Å) [1 more O at 3.09 Å]. Si has 4 O at 1.65 Å [SiO₄ tetrahedron]. O1 has 3 Bi at 2.22 Å. O2 has 1 Si at 1.65 Å and 3 Bi at 2.66 Å. O3 has 3 Bi (1 at 2.08, 1 at 2.22 and 1 at 2.61 Å, the nearest two 120° apart). The shortest Bi–Bi distance is 3.58 Å and Bi–Si 3.69 Å.", "Formation energy: −1.469 eV per atom, from rhombohedral Bi (space group R-3m), Si (space group Fd-3m) and O₂ molecules.", "Magnetism: no moments survive from a start with parallel spins.", "Band gap (r²SCAN): 2.91 eV, indirect, from Γ to H. The least direct gap is 3.22 eV, at a point near k = (0.6, 0, 0). Here k is in the reciprocal axes of the conventional cell.", "Band gap in r²SCAN, with spin–orbit coupling: 2.57 eV, against 2.91 eV without it. The edges weren't searched for, so the gap with it may be narrower. With it the least direct gap is 2.77 eV.", "In r²SCAN the coupling raises the formation energy by 0.156 eV per atom, to −1.313."]}, "run_times": {"this_calculation": ["The learned potential PET-MAD, first guess at the structure, which DFT may not use (33 atoms): 16 s on 4 vCPUs (AMD EPYC).", "r²SCAN single point, 2 runs (33 atoms, 3×3×3 k-mesh): 11 s and 86 s (spin-polarised) on 4 vCPUs (AMD EPYC).", "r²SCAN relaxation, 2 runs (33 atoms): 25 s (5×5×5 k-mesh, 2 steps) and 33 s (3×3×3 k-mesh, 8 steps) on 16 vCPUs (AMD EPYC).", "r²SCAN single point with band energies, 2 runs (33 atoms, 3×3×3 k-mesh): 31 s (bands at 37 k-points) and 41 s (bands at 25 k-points) on 16 vCPUs (AMD EPYC).", "r²SCAN single point with band energies (33 atoms, 3×3×3 k-mesh, bands at 9 k-points): 41 s on 4 vCPUs (AMD EPYC).", "r²SCAN+SOC single point with band energies (33 atoms, 3×3×3 k-mesh, bands at 10 k-points): 2.0 min on 16 vCPUs (AMD EPYC).", "Together these used 77 vCPU-minutes."]}}